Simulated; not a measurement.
{"formula": "ZrO2", "space_group": "Fm-3m", "property": "the optical frequencies, with the atoms that move in each", "method": {"name": "lattice dynamics at Γ, starting from the crystal as relaxed in PBE+D3", "program": "our DFT code", "run_in": "PBE+D3", "as_run": ["Our DFT code calculated the vibrations at Γ by perturbation theory in PBE+D3, for the relaxed crystal."], "in_general": "The harmonic frequencies at the zone centre of the primitive cell are calculated in the ground state's own method and magnetic order, for a metal or an insulator. They leave out the longitudinal shift, anharmonicity and the rest of the zone, so they can't show that a crystal is stable. Against 15 or more crystals' measurements, r²SCAN's and HSE06's highest frequency was typically 2 or 3% off, more if soft. Our DFT code gives the force constants, or VASP the forces on displaced atoms, from which our own scripts take them. The scripts impose the crystal's symmetry and the acoustic sum rule, and find the modes.", "caveats": ["Pure ZrO₂ is cubic only when very hot. Cubic crystals measured at room temperature usually hold Y or Ca, with O vacancies. This is the pure oxide."]}, "notes": ["Our DFT code calculated the vibrations at Γ by perturbation theory in PBE+D3, for the relaxed crystal."], "values": {"lowest_optical_vibration_at_Γ_in_cm⁻¹": 237, "highest_vibration_at_Γ_without_the_longitudinal_shift_in_cm⁻¹": 563}, "structure": {"cell": {"a": 5.088}, "sites": [["Zr", "4a", 0, 0, 0], ["O", "8c", 0.25, 0.25, 0.25]], "relaxed_in": "PBE+D3", "starting_structure": "a measured one from the Crystallography Open Database"}, "notes_on_the_results": {"notes": ["Optical vibrations at Γ in cm⁻¹, each with the element that has the largest share of its kinetic energy: 237 (×3, 74% O), 563 (×3, 100% O). In a polar crystal these are the transverse frequencies.", "Each element's frequency in cm⁻¹, if one of its atoms moved in every primitive cell, all in step, with the other atoms held, as a root mean square over sites and directions: Zr 121 and O 423. That leaves out the forces between an atom and its own copies, the nearest 3.6 Å away, so an atom that moved alone could be far faster. The root mean square of all the frequencies at Γ, with the three acoustic ones as zero, is 353 cm⁻¹."]}, "run_times": {"this_calculation": ["Our DFT code, PBE+D3 DFPT Γ-point phonons with their ground state (3 atoms, 7×7×7 k-mesh): 2 s on 4 vCPUs (Intel Xeon)."]}}